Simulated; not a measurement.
{"formula": "Nb2AlC", "space_group": "P6_3/mmc", "property": "the optical frequencies, with the atoms that move in each", "method": {"name": "lattice dynamics at Γ, starting from the crystal as relaxed in r²SCAN+rVV10", "program": "our DFT code", "run_in": "r²SCAN+rVV10", "as_run": ["Our DFT code calculated the vibrations at Γ from displacements in r²SCAN+rVV10, for the relaxed crystal."], "in_general": "The harmonic frequencies at the zone centre of the primitive cell are calculated in the ground state's own method and magnetic order, for a metal or an insulator. They leave out the longitudinal shift, anharmonicity and the rest of the zone, so they can't show that a crystal is stable. Against 15 or more crystals' measurements, r²SCAN's and HSE06's highest frequency was typically 2 or 3% off, more if soft. Our DFT code gives the force constants, or VASP the forces on displaced atoms, from which our own scripts take them. The scripts impose the crystal's symmetry and the acoustic sum rule, and find the modes."}, "notes": ["Our DFT code calculated the vibrations at Γ from displacements in r²SCAN+rVV10, for the relaxed crystal."], "values": {"lowest_optical_vibration_at_Γ_in_cm⁻¹": 86, "highest_vibration_at_Γ_without_the_longitudinal_shift_in_cm⁻¹": 640}, "structure": {"cell": {"a": 3.097, "c": 13.937}, "sites": [["Nb", "4f", "1/3", "2/3", 0.5896], ["Al", "2c", "1/3", "2/3", 0.25], ["C", "2a", 0, 0, 0]], "relaxed_in": "r²SCAN+rVV10", "starting_structure": "a calculated one from the Materials Project"}, "notes_on_the_results": {"notes": ["Optical vibrations at Γ in cm⁻¹, each with the element that has the largest share of its kinetic energy: 86 (×2, 94% Nb), 126 (94% Nb), 145 (×2, 55% Nb), 178 (×2, 100% Nb), 188 (×2, 88% Al), 198 (×2, 55% Al), 221 (81% Nb), 261 (100% Nb), 341 (81% Al), 355 (88% Al), 616 (94% C), 618 (94% C), 639 (×2, 94% C), 640 (×2, 94% C).", "Each element's frequency in cm⁻¹, if one of its atoms moved in every primitive cell, all in step, with the other atoms held, as a root mean square over sites and directions: Nb 191, Al 238 and C 614. That leaves out the forces between an atom and its own copies, the nearest 3.1 Å away, so an atom that moved alone could be far faster. The root mean square of all the frequencies at Γ, with the three acoustic ones as zero, is 356 cm⁻¹."]}, "run_times": {"this_calculation": ["Our DFT code, r²SCAN+rVV10 finite-difference Γ-point phonons with their ground state (8 atoms, 1,024 k-points): 69 s on 16 vCPUs (AMD EPYC)."]}}